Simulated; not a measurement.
{"formula": "PrSn2", "space_group": "Cmmm", "property": "electron–phonon coupling and superconductivity", "method": {"name": "Harmonic phonons and their coupling to the electrons by linear response in r²SCAN, without spin–orbit coupling, and then the isotropic Eliashberg equations, with an assumed μ* of 0.13, the conventional value (arXiv:cond-mat/9604124), which we take at the phonons' root mean square energy", "program": "our DFT code", "known_error": "In our tests on 39 superconductors it gave 0.3 to 5.5 times the measured transition temperature, and typically 1.3 times, on 20 its λ was typically 1.5 times the value inferred from experiment, and a few metals that hardly superconduct, or don't, got transitions of up to 12 K, but no crystal in those tests has 4f moments."}, "notes": ["The mesh of phonons stands for a supercell 14 Å wide. The electrons' smearing of 0.4 eV, with which the phonons were calculated, can hide a weak charge-density wave. For the sums over the Fermi surface, the phonons and their coupling were interpolated onto a much denser mesh.", "The 4f moments of Pr, which would break the pairs and could remove any transition, are left out.", "Our own script gets the gap at 0 K, which is Δ and not 2Δ, from the isotropic transition by Mitrović's fit, the coherence length from that gap, and the penetration depth from λ and the plasma energy, as means over directions for a crystal without defects.", "The remaining notes are on the crystal's structure and ground state.", "Pr is calculated as trivalent, with its 4f electrons held in the core, so their moment and levels are left out. Its PAW file is pslibrary's, regenerated with an added f projector that was set by agreement with VASP.", "The ground state's values with spin–orbit coupling are our DFT code's without it, plus the changes that VASP finds in r²SCAN, since our DFT code can't add it with our PAW files that hold 4f electrons in the core."], "caution": "Some of these results are doubtful; see the notes after them.", "values": {"electron_phonon_coupling_lambda": 0.47, "lambda_by_the_element_that_moves": {"Pr": 0.14, "Sn": 0.33}, "three_lowest_branches_share_of_lambda_percent": 32, "most_strongly_coupled_share_of_the_zone_that_gives_half_of_lambda_percent": 42, "superconducting_temperature_without_4f_moments_K": 0.47, "superconducting_temperature_at_other_mu_star_without_4f_moments_K": {"0.10": 0.88, "0.16": 0.21}, "superconducting_temperature_anisotropic_without_4f_moments_K": 0.48, "superconducting_temperature_by_mcmillans_formula_without_4f_moments_K": 0.55, "superconducting_temperature_by_allen_and_dynes_formula_without_4f_moments_K": 0.56, "superconducting_gap_without_4f_moments_meV": 0.071, "london_penetration_depth_without_4f_moments_nm": 54, "coherence_length_without_4f_moments_nm": 1500, "sommerfeld_coefficient_with_phonon_enhancement_mJ_per_K2_per_mol_of_formula_units": 4.1, "states_of_both_spins_at_fermi_level_per_eV_per_atom": 0.4, "plasma_energy_eV": 4.4, "root_mean_square_fermi_speed_1e6_m_per_s": 0.73, "coupling_weighted_logarithmic_mean_phonon_energy_meV": 9.1, "coupling_weighted_root_mean_square_phonon_energy_meV": 11, "lambda_times_mean_square_phonon_energy_meV2": 57, "phonon_energy_below_which_half_of_lambda_lies_meV": 9.5, "highest_phonon_energy_meV": 20}, "structure": {"cell": {"a": 4.484, "b": 16.769, "c": 4.571}, "sites": [["Pr", "4i", 0, 0.3574, 0], ["Sn", "2a", 0, 0, 0], ["Sn", "2c", 0.5, 0, 0.5], ["Sn", "4j", 0, 0.1912, 0.5]], "relaxed_in": "r²SCAN", "starting_structure": "a calculated one from the Materials Project"}, "ground_state": {"method": "r²SCAN", "program": "our DFT code", "energy_above_hull_meV_per_atom": 0, "magnetic_order_without_4f_moments": "none"}, "notes_on_the_results": {"notes": ["The anisotropic transition temperature is from equations that let the gap vary over the Fermi surface, and follow the density of states away from the Fermi level. At a quarter of that temperature, the middle 90% of the states at the Fermi level have gaps of 0.060 to 0.082 meV, a spread of 32% of their mean. With a transition under 1 K, that spread is unsure, and isn't among the values.", "With an eighth of the points on the mesh for the Fermi surface, λ comes out within 1%, and the transition within 0.1 K. The full mesh's density of states is within 3% of the converged one. The phonons' own mesh wasn't refined. The phonons were calculated directly at none of the wavevectors that would double the primitive cell, so an instability there could be missed."]}, "run_times": {"this_property": ["Our DFT code, r²SCAN single point, 2 runs (6 atoms): 4 s (75 k-points) and 10 s (540 k-points) on 4 vCPUs (AMD EPYC 9R45).", "Our DFT code, r²SCAN relaxation (6 atoms, 216 k-points, 2 steps): 7 s on 4 vCPUs (AMD EPYC 9R45).", "Our DFT code, r²SCAN DFPT electron–phonon coupling with its ground state, Boltzmann resistivity and Eliashberg equations (6 atoms, 120 k-points, 15-point q-mesh, 3,240-point fine k- and q-mesh): 21 min on 60 vCPUs (Intel Xeon).", "Together these used 21 vCPU-hours."]}}